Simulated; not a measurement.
{"formula": "Ba2Ag(BO3)2", "space_group": "C2/m", "property": "a calculation that gave no result", "of": {"calculation": "magnetocrystalline anisotropy", "settings": {"functional": "r2SCAN", "self-consistent": false}}, "method": {"name": "magnetocrystalline anisotropy, for the crystal as relaxed in r²SCAN", "program": "dft"}, "notes": ["The remaining notes are on the crystal's structure and ground state.", "r²SCAN can choose the wrong magnetic order, or give one to a crystal that really has none."], "caution": "The crystal's structure or ground state is in some doubt; see the notes after the results.", "structure": {"cell": {"a": 10.589, "b": 5.175, "c": 6.362, "beta": 115.42}, "sites": [["Ag", "2a", 0, 0, 0], ["Ba", "4i", 0.1963, 0, 0.7003], ["B", "4i", 0.481, 0, 0.2366], ["O", "4i", 0.3405, 0, 0.1606], ["O", "8j", 0.0594, 0.2729, 0.2813]], "relaxed_in": "r²SCAN", "starting_structure": "a calculated one from the Open Quantum Materials Database"}, "ground_state": {"method": "r²SCAN", "program": "dft", "energy_above_hull_meV_per_atom": 0, "magnetic_order": "antiferromagnetic"}, "notes_on_the_results": {"notes": ["The anisotropy is not settled, since second variation couldn't be solved, and self-consistent runs alone aren't made for an order of so low a symmetry. The finest k-mesh has 60 points, with a smearing of 0.05 eV.", "The remaining notes are on the crystal's structure and ground state.", "Without a U, the gap in r²SCAN of a compound with moments on an open d shell can be several times too narrow."]}, "run_times": {"this_calculation": ["r²SCAN single point with force-theorem magnetic anisotropy, stopped by an error (22 atoms, 60 k-points, spin-polarised): 68 s on 16 vCPUs (AMD EPYC).", "r²SCAN single point (22 atoms, 60 k-points, spin-polarised): 20 s on 16 vCPUs (AMD EPYC).", "pymatgen, Ewald sums of magnetic dipoles: 1 s on 4 vCPUs (AMD EPYC).", "Together these used 24 vCPU-minutes."]}}